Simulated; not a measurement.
{"material": "amorphous Al₀.₆Be₀.₄O₁.₁₁N₀.₁₂ on 4H-SiC", "family": "amorphous insulators on GaN and silicon carbide", "design": {"channel": "4H-SiC", "host": "Al", "guest": "Be", "share": 0.4, "nitrogen": 0.1}, "what": "one cell of amorphous Al₀.₆Be₀.₄O₁.₁₁N₀.₁₂", "formula": "Al36Be24N8O66", "method": "Quenched from the melt with the learned potential PET-MAD, which also gave the vibrations, and relaxed with its cell in r²SCAN (our DFT code). The gap with vibrations is from one snapshot, so its difference from the gap at rest is noisy. A gap is at Γ. It passes over one filled level for every 20 anions, and up to as many empty ones that are spread over fewer than ten atoms. The optical permittivity is from r²SCAN in VASP.", "check_against_measurements": {"summary": "Barriers for holes were compared with 18 photoemission values from three groups, mostly of simple oxides on GaN. A change of insulator within one group's values was 0.63 eV off, against 1.03 eV for predicting no change, but among the metal oxides alone it was hardly better than predicting no change. Barriers for electrons failed the same check (1.6 eV off, no better than no change), and oxynitrides, the interface's own dipole and the other properties are unchecked.", "properties": {"barrier for holes": {"bar": "missed, with an error in a change of 0.63 eV, where 0.5 was allowed and predicting no change gives 1.03", "least_change_taken_as_resolved": "0.65 eV"}}, "failed": {"barrier for electrons": "an error in a change of 1.63 eV, against a bar of 0.50 and 1.60 for predicting no change"}}, "known_limit": "Against 12 measured cases on GaN and SiC, ten of this method's conduction edges were within about 0.8 eV, as often high as low. MgO's was about 3 eV too low, and that of an oxide of Al and Ti 1.5 eV too high. So a change in the barrier for electrons between insulators was no better than predicting none.", "caveats": ["By our own rule, a cell is partly crystallised if its cations' strongest Bragg peak is over half a perfect crystal's. Glassy ones have 0.15 to 0.4 of it, and some lie between.", "The hybrid's gaps of these glasses can miss those of real films by about 2 eV either way. Silica's is 9.9 eV against a measured 8.9 (Afanas'ev and Stesmans, 2000), and MgO's barriers on GaN are 2.3 eV for holes and 0.1 for electrons, against a measured 1.2 and 2.8 (Supardan and colleagues, 2019)."], "quench_ps": 15.0, "partly_crystallised": false, "density_g_cm3": 2.673, "optical_permittivity_zz": 2.758, "gap_ev": {"r2scan": 4.428, "hse06": 5.459, "dielectric_dependent_pbe0": 7.25, "dielectric_dependent_pbe0_with_vibrations": 6.962}, "cations": {"Al": {"anions_around": 4.139, "median_bond_angstrom": 1.798}, "Be": {"anions_around": 3.583, "median_bond_angstrom": 1.609}}, "largest_force_left_ev_angstrom": 0.03, "structure_from_learned_potential": {"lattice_angstrom": [[11.37, 0.0, 0.0], [0.0, 11.37, 0.0], [0.0, 0.0, 11.37]], "sites_fractional": [["Al", 0.0148, 0.9781, 0.2683], ["O", 0.8903, 0.5309, 0.0947], ["O", 0.048, 0.9976, 0.6822], ["Al", 0.5956, 0.1306, 0.3053], ["O", 0.9295, 0.9661, 0.903], ["N", 0.0083, 0.6037, 0.889], ["O", 0.8906, 0.2219, 0.4283], ["O", 0.6098, 0.722, 0.5731], ["Al", 0.7833, 0.1151, 0.4255], ["Al", 0.966, 0.8858, 0.774], ["O", 0.2261, 0.6826, 0.9265], ["O", 0.0715, 0.1548, 0.8762], ["O", 0.8421, 0.0161, 0.5305], ["O", 0.8135, 0.7729, 0.4863], ["Al", 0.7404, 0.4909, 0.1286], ["O", 0.0465, 0.0629, 0.1353], ["O", 0.3966, 0.6125, 0.6899], ["Al", 0.94, 0.3429, 0.5883], ["Be", 0.7529, 0.7627, 0.1154], ["O", 0.7328, 0.5546, 0.4789], ["O", 0.3848, 0.2849, 0.8314], ["O", 0.2792, 0.0346, 0.1377], ["Al", 0.11, 0.6271, 0.0105], ["Al", 0.246, 0.5047, 0.2017], ["Be", 0.1474, 0.442, 0.723], ["Al", 0.5179, 0.2228, 0.787], ["Al", 0.5682, 0.6579, 0.9645], ["Al", 0.6064, 0.3437, 0.0013], ["O", 0.6923, 0.8788, 0.1459], ["Be", 0.1102, 0.6717, 0.8043], ["Al", 0.5533, 0.8358, 0.4804], ["O", 0.4815, 0.6744, 0.1004], ["Al", 0.8605, 0.6029, 0.9478], ["O", 0.1938, 0.5747, 0.7357], ["Be", 0.6629, 0.3423, 0.2271], ["O", 0.2566, 0.3879, 0.6446], ["Al", 0.348, 0.9829, 0.2657], ["O", 0.2705, 0.0178, 0.3902], ["O", 0.6056, 0.5018, 0.0344], ["Al", 0.5338, 0.925, 0.8872], ["Be", 0.2814, 0.5498, 0.6243], ["O", 0.8152, 0.6939, 0.2186], ["Al", 0.7767, 0.8849, 0.5915], ["Al", 0.7236, 0.8038, 0.854], ["Be", 0.2685, 0.3106, 0.7647], ["Be", 0.8528, 0.2637, 0.0828], ["Be", 0.164, 0.9256, 0.4195], ["O", 0.6266, 0.9441, 0.5779], ["O", 0.4928, 0.0404, 0.2448], ["O", 0.0103, 0.4301, 0.698], ["O", 0.3097, 0.2392, 0.2457], ["Al", 0.9932, 0.0802, 0.9871], ["Al", 0.3467, 0.6629, 0.4085], ["N", 0.2722, 0.657, 0.2543], ["O", 0.8851, 0.8993, 0.2962], ["N", 0.4968, 0.0536, 0.786], ["N", 0.8226, 0.8313, 0.732], ["Be", 0.1799, 0.1227, 0.4076], ["O", 0.1124, 0.2063, 0.3003], ["O", 0.6752, 0.4705, 0.2671], ["O", 0.8522, 0.1477, 0.002], ["Al", 0.7905, 0.0528, 0.8883], ["Be", 0.4541, 0.5388, 0.0638], ["O", 0.5539, 0.2745, 0.2655], ["O", 0.6852, 0.9445, 0.9163], ["N", 0.7395, 0.6999, 0.9836], ["N", 0.5615, 0.7609, 0.831], ["Be", 0.5905, 0.2681, 0.5253], ["O", 0.4675, 0.9296, 0.0289], ["Be", 0.3842, 0.7192, 0.1852], ["Al", 0.3364, 0.2193, 0.9629], ["Be", 0.693, 0.4601, 0.5721], ["O", 0.0894, 0.797, 0.7545], ["Be", 0.0879, 0.1396, 0.7379], ["Be", 0.2272, 0.2958, 0.3457], ["N", 0.7269, 0.3257, 0.1033], ["O", 0.128, 0.4976, 0.1], ["Al", 0.3231, 0.6081, 0.8327], ["O", 0.6191, 0.872, 0.3458], ["O", 0.627, 0.3155, 0.8511], ["O", 0.3105, 0.0696, 0.9193], ["O", 0.2049, 0.2501, 0.0378], ["O", 0.9465, 0.3244, 0.1871], ["O", 0.1746, 0.8496, 0.5296], ["O", 0.4362, 0.5562, 0.9233], ["O", 0.0429, 0.7161, 0.1188], ["Be", 0.2396, 0.2624, 0.5915], ["O", 0.5553, 0.2126, 0.6405], ["Al", 0.5436, 0.8961, 0.1853], ["Al", 0.5465, 0.6549, 0.7006], ["Al", 0.885, 0.747, 0.3512], ["Al", 0.1262, 0.7279, 0.2517], ["O", 0.2352, 0.232, 0.4678], ["Al", 0.6043, 0.5139, 0.3971], ["O", 0.236, 0.5862, 0.4963], ["O", 0.0593, 0.0348, 0.4246], ["O", 0.0102, 0.206, 0.6311], ["Al", 0.3319, 0.0513, 0.763], ["Al", 0.9841, 0.0723, 0.5573], ["O", 0.2357, 0.1712, 0.7036], ["Al", 0.9799, 0.4467, 0.8493], ["O", 0.1693, 0.3671, 0.8416], ["N", 0.0135, 0.6427, 0.3354], ["O", 0.8205, 0.4717, 0.8669], ["Al", 0.4273, 0.3075, 0.1841], ["O", 0.7885, 0.3698, 0.6337], ["O", 0.9912, 0.3509, 0.9735], ["O", 0.2918, 0.9245, 0.688], ["Al", 0.6177, 0.0667, 0.6727], ["Be", 0.1513, 0.8845, 0.6641], ["O", 0.6389, 0.1647, 0.4508], ["O", 0.7385, 0.0702, 0.2832], ["Al", 0.1047, 0.5289, 0.4162], ["O", 0.4704, 0.262, 0.0397], ["O", 0.7452, 0.1028, 0.7515], ["Be", 0.349, 0.9957, 0.0277], ["O", 0.638, 0.5252, 0.7006], ["O", 0.5906, 0.3955, 0.4965], ["Be", 0.1081, 0.2821, 0.9334], ["Be", 0.7416, 0.9272, 0.2691], ["Be", 0.001, 0.4191, 0.095], ["Al", 0.1852, 0.161, 0.1645], ["Be", 0.941, 0.6347, 0.1872], ["O", 0.4817, 0.5983, 0.3858], ["Be", 0.3046, 0.863, 0.5643], ["O", 0.3988, 0.8029, 0.4857], ["Al", 0.7201, 0.4141, 0.7684], ["O", 0.3855, 0.4534, 0.1503], ["O", 0.1893, 0.4283, 0.3232], ["O", 0.0073, 0.4069, 0.455], ["O", 0.4042, 0.8422, 0.2345], ["Be", 0.7278, 0.6758, 0.524], ["O", 0.1289, 0.876, 0.2902], ["Al", 0.9873, 0.2994, 0.334]]}, "structure_after_r2scan": {"lattice_angstrom": [[11.186, -0.018, -0.018], [-0.018, 11.421, -0.035], [-0.018, -0.035, 11.454]], "sites_fractional": [["Al", 0.0135, 0.979, 0.2694], ["O", 0.8925, 0.536, 0.0914], ["O", 0.0474, 0.9934, 0.6836], ["Al", 0.5964, 0.1285, 0.3074], ["O", 0.9309, 0.9584, 0.9022], ["N", 0.0112, 0.5995, 0.8905], ["O", 0.8922, 0.2273, 0.4387], ["O", 0.6111, 0.7251, 0.5724], ["Al", 0.7847, 0.1184, 0.43], ["Al", 0.9665, 0.8808, 0.7726], ["O", 0.2281, 0.6849, 0.9254], ["O", 0.0686, 0.1518, 0.8797], ["O", 0.8425, 0.0147, 0.5285], ["O", 0.8145, 0.7726, 0.4862], ["Al", 0.746, 0.4875, 0.1296], ["O", 0.0403, 0.0638, 0.1369], ["O", 0.3949, 0.6276, 0.6902], ["Al", 0.9377, 0.3402, 0.5902], ["Be", 0.7533, 0.7634, 0.1142], ["O", 0.7339, 0.5534, 0.4794], ["O", 0.3742, 0.2823, 0.8361], ["O", 0.2772, 0.0361, 0.1404], ["Al", 0.1134, 0.6281, 0.012], ["Al", 0.2492, 0.5031, 0.2035], ["Be", 0.1436, 0.4423, 0.7167], ["Al", 0.5096, 0.2254, 0.7852], ["Al", 0.569, 0.6595, 0.9628], ["Al", 0.6074, 0.3451, 0.998], ["O", 0.6947, 0.8807, 0.1444], ["Be", 0.1098, 0.6694, 0.8063], ["Al", 0.5546, 0.8359, 0.476], ["O", 0.4839, 0.6754, 0.0988], ["Al", 0.8609, 0.6005, 0.9457], ["O", 0.1942, 0.5737, 0.7355], ["Be", 0.6791, 0.3313, 0.2203], ["O", 0.2464, 0.3747, 0.6522], ["Al", 0.3468, 0.9813, 0.2667], ["O", 0.2744, 0.0176, 0.3936], ["O", 0.6077, 0.5018, 0.0374], ["Al", 0.5314, 0.9268, 0.886], ["Be", 0.2783, 0.5828, 0.625], ["O", 0.8129, 0.6933, 0.2177], ["Al", 0.7742, 0.8855, 0.5898], ["Al", 0.7234, 0.8051, 0.8538], ["Be", 0.2544, 0.3065, 0.7707], ["Be", 0.8538, 0.2727, 0.0311], ["Be", 0.1644, 0.9268, 0.4202], ["O", 0.6215, 0.9457, 0.5746], ["O", 0.4935, 0.039, 0.2439], ["O", 0.0037, 0.4311, 0.6998], ["O", 0.3127, 0.242, 0.2467], ["Al", 0.9902, 0.0734, 0.9877], ["Al", 0.3515, 0.6622, 0.4043], ["N", 0.2747, 0.6562, 0.254], ["O", 0.8856, 0.8963, 0.2963], ["N", 0.4944, 0.0558, 0.7868], ["N", 0.8198, 0.8317, 0.73], ["Be", 0.1818, 0.1223, 0.4087], ["O", 0.1122, 0.2052, 0.3038], ["O", 0.6847, 0.4594, 0.2666], ["O", 0.8486, 0.1457, 0.9822], ["Al", 0.7916, 0.0481, 0.8734], ["Be", 0.4605, 0.5378, 0.0649], ["O", 0.5639, 0.2697, 0.2582], ["O", 0.6849, 0.9459, 0.9133], ["N", 0.7409, 0.7018, 0.9802], ["N", 0.5592, 0.7637, 0.8314], ["Be", 0.5855, 0.2692, 0.526], ["O", 0.4666, 0.93, 0.0279], ["Be", 0.3867, 0.7189, 0.1841], ["Al", 0.335, 0.2139, 0.9669], ["Be", 0.69, 0.4606, 0.5715], ["O", 0.0907, 0.7921, 0.7522], ["Be", 0.0851, 0.1367, 0.7423], ["Be", 0.232, 0.2966, 0.3493], ["N", 0.7364, 0.3262, 0.092], ["O", 0.1332, 0.4984, 0.0979], ["Al", 0.3263, 0.6107, 0.8334], ["O", 0.6218, 0.8712, 0.3434], ["O", 0.621, 0.3191, 0.8472], ["O", 0.3061, 0.0651, 0.9219], ["O", 0.202, 0.2482, 0.0404], ["O", 0.9575, 0.3604, 0.2137], ["O", 0.1725, 0.8499, 0.5288], ["O", 0.4393, 0.5561, 0.922], ["O", 0.0458, 0.7172, 0.1191], ["Be", 0.2358, 0.2544, 0.5957], ["O", 0.5445, 0.2135, 0.639], ["Al", 0.5436, 0.8978, 0.1801], ["Al", 0.5492, 0.6613, 0.6999], ["Al", 0.8837, 0.7461, 0.3508], ["Al", 0.1279, 0.7296, 0.2527], ["O", 0.238, 0.23, 0.4702], ["Al", 0.6088, 0.5081, 0.3919], ["O", 0.2376, 0.5938, 0.4963], ["O", 0.0598, 0.0349, 0.4267], ["O", 0.0082, 0.2032, 0.637], ["Al", 0.3281, 0.0467, 0.7658], ["Al", 0.9853, 0.0706, 0.5605], ["O", 0.2303, 0.1626, 0.7077], ["Al", 0.9878, 0.44, 0.8538], ["O", 0.1507, 0.3681, 0.8475], ["N", 0.0143, 0.6437, 0.3342], ["O", 0.8216, 0.4671, 0.8681], ["Al", 0.4327, 0.3079, 0.1839], ["O", 0.7828, 0.3685, 0.6331], ["O", 0.9781, 0.3423, 0.9867], ["O", 0.2935, 0.9197, 0.6877], ["Al", 0.6104, 0.0685, 0.6684], ["Be", 0.1516, 0.8816, 0.6632], ["O", 0.6367, 0.1657, 0.453], ["O", 0.7422, 0.0707, 0.2884], ["Al", 0.1051, 0.5305, 0.4166], ["O", 0.4715, 0.261, 0.0394], ["O", 0.7448, 0.0999, 0.74], ["Be", 0.3453, 0.9941, 0.0303], ["O", 0.637, 0.5289, 0.6998], ["O", 0.5867, 0.3956, 0.4948], ["Be", 0.1016, 0.2761, 0.9407], ["Be", 0.7426, 0.9269, 0.2708], ["Be", 0.0019, 0.4252, 0.1071], ["Al", 0.1841, 0.1631, 0.1683], ["Be", 0.9413, 0.6362, 0.1862], ["O", 0.4883, 0.5986, 0.3806], ["Be", 0.3053, 0.8617, 0.5623], ["O", 0.3984, 0.8019, 0.481], ["Al", 0.7184, 0.4166, 0.767], ["O", 0.3908, 0.4534, 0.1513], ["O", 0.197, 0.4301, 0.3283], ["O", 0.0145, 0.4095, 0.4662], ["O", 0.4033, 0.8427, 0.2306], ["Be", 0.7291, 0.6748, 0.5239], ["O", 0.1315, 0.8786, 0.2898], ["Al", 0.9916, 0.306, 0.3455]]}, "run_times": ["r²SCAN and HSE06 on the channel's crystal in our DFT code (8 atoms): 8 s on 16 vCPUs (Intel Xeon).", "melt, quench and vibrations of the glass with PET-MAD, 6 runs (134 atoms): 3,129 to 3,821 s each on 4 vCPUs (AMD EPYC).", "r²SCAN relaxation of the glass in our DFT code, 6 runs (134 atoms): 123 to 584 s each on 16 vCPUs (Intel Xeon).", "levels of the glass in our DFT code, once with HSE06 and twice with dielectric-dependent PBE0, 6 runs (134 atoms): 179 to 458 s each on 16 vCPUs (Intel Xeon).", "melt and quench of the insulator on the channel with PET-MAD, 10 runs (307 atoms): 661 to 3,464 s each on 16 vCPUs (AMD EPYC, Intel Xeon).", "r²SCAN relaxation of the stack in our DFT code, 10 runs (403 atoms): 183 to 529 s each on 16 vCPUs (Intel Xeon)."]}